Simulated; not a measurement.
{"formula": "Tl3USn2Se6", "space_group": "C2/m", "property": "magnetic ground state among collinear orders", "method": {"name": "r²SCAN+rVV10", "program": "dft", "known_error": "On compounds of Ce, Yb and the actinides in our tests, it told rightly whether a magnet has a net moment or is an antiferromagnet in 29 of 41, and gave moments to 30 of 43 that have no magnetic order. Its competing phases and elements may have used any of our builds. Put on one zero, their energies agreed within 0.13 meV per atom in nine of ten, but about one magnetic run in fifty ended in another state."}, "notes": ["The moments are spins alone, and a site's is that within a sphere whose radius is about 0.4 of its atom's shortest bond.", "A label such as Se1 counts that element's sites, in the structure's order.", "The values with spin–orbit coupling rest on a further run, with no atom moved and the spins started along c. All the others leave it out. A small change in an actinide's spin doesn't show that the coupling matters little.", "A partly filled 5f shell has several states in r²SCAN, and a calculation can end in one that is up to 0.1 eV per atom above the lowest, with another gap and another ranking of the magnetic orders.", "The moments on uranium are the spins alone, without the orbital moment, which opposes the spin and is usually as large or larger. The real moments on uranium, and their order, may be quite different, or they may vanish.", "r²SCAN puts the filled 5f levels of uranium too high and the empty ones too low, so the real gap may be much wider than r²SCAN's."], "caution": "Some of these results are doubtful; see the notes after them.", "structure": {"cell": {"a": 7.428, "b": 12.747, "c": 7.806, "beta": 108.03}, "sites": [["Tl", "2a", 0, 0, 0], ["Tl", "4g", 0, 0.3281, 0], ["U", "2d", 0, 0.5, 0.5], ["Sn", "4h", 0, 0.1663, 0.5], ["Se", "4i", 0.2625, 0, 0.7151], ["Se", "8j", 0.2232, 0.3441, 0.7053]], "relaxed_in": "r²SCAN+rVV10", "starting_structure": "a calculated one from the Alexandria database"}, "values": {"magnetic_order": "antiferromagnetic", "kind_of_order_is_decided_in_this_method": true, "net_moment_μB_per_formula_unit": 0.0, "site_moments_μB": {"U": [1.41, -1.41], "Se1": [0.05, -0.05], "Se2": [0.06, -0.06]}, "with_spin_orbit": {"sizes_of_spin_moments_μB": {"U": 1.26}}, "without_it_on_the_same_k_points": {"sizes_of_spin_moments_μB": {"U": 1.41}}, "list_of_orders": [{"order": "the ground state's order (spins opposed in half of the U–U pairs at 7.38 Å and none at 7.81 Å)", "energy_meV_per_magnetic_atom": -6.8}, {"order": "spins opposed in all of the U–U pairs at 7.38 Å and all at 7.81 Å", "energy_meV_per_magnetic_atom": -6.4}, {"order": "spins opposed in none of the U–U pairs at 7.38 Å and all at 7.81 Å", "energy_meV_per_magnetic_atom": -5.5}, {"order": "spins opposed in all of the U–U pairs at 7.38 Å and none at 7.81 Å", "energy_meV_per_magnetic_atom": -5.0}, {"order": "parallel spins", "energy_meV_per_magnetic_atom": 0}]}, "ground_state": {"method": "r²SCAN+rVV10", "program": "dft", "energy_above_hull_meV_per_atom": 0}, "notes_on_the_results": {"notes": ["By their coarse meshes of k-points, the list's energies can be several meV off.", "Spins are opposed in half of the U–U pairs at 7.38 Å and in all at 7.43 Å. The spins form alternating (110) layers, 6.2 Å apart. With its spins parallel, the net moment is 1.00 μB per formula unit, which counts the spin outside the spheres too.", "This is the lowest state found from seven collinear starts. The list's distances and energies, per U, are from rougher runs with fewer k-points, on the structure relaxed from parallel spins. With the full k-points, and relaxed only where that promised a gain, this state lies 6.0 meV per U below parallel spins. Relaxing this order promised next to no gain, so its structure is the one to which the parallel start relaxed. The list leaves out further states, from −4.8 up.", "The ground state's band edges weren't searched for again with spin–orbit coupling, so its gap with that may be too wide."]}}